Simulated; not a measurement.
{"formula": "YHfGa6", "space_group": "P4/mmm", "property": "orbital make-up of the electronic states", "method": {"name": "r²SCAN, with Löwdin's projections of the states", "program": "our DFT code", "known_error": "In our tests on 61 crystals, our DFT code and VASP agreed within 0.05 eV on a centre and 1 point on a share nine times in ten, but another choice of orbitals often changes a share by 10 to 60% of itself, and typically moves a centre by 0.1 eV, or by 0.3 for an early metal's d and 0.7 for a metal's p."}, "notes": ["Our DFT code projects the states on free atoms' orbitals, made orthogonal by Löwdin's method, and our own script averages over energy, so counts and shares are approximate.", "A shell's centre is the mean energy of the middle 80% of its filled states, over all its element's atoms, and its marks are the means around their 10% and 90% points. Its count includes its share of the bonds, so a formally empty shell has one too.", "Energies are from the Fermi level, and states are counted down to −17 eV. A shell may have gaps between its marks, so its centre is a mean and needn't be a level. Weight in a distant band can pull a mark far out, and the centre too.", "Densities of states are of both spins, and are converged to about 5%, except beside narrow peaks and in dips. Those at the Fermi level are averaged over about 0.1 eV, so beside a steep edge they take in its tail.", "The rest of the states lies in shells that aren't named, such as most elements' outer s, or in no orbital, as between the atoms. Most metals' empty p shells aren't projected on, so their neighbours' counts and shares take in part of that weight.", "The d shell of Y is wide enough to take in part of the neighbours' states, so its weight in the filled states and at the Fermi level can be too high.", "These states are calculated without spin–orbit coupling, which would split Hf 5d."], "structure": {"cell": {"a": 4.154, "c": 8.299}, "sites": [["Y", "1a", 0, 0, 0], ["Hf", "1b", 0, 0, 0.5], ["Ga", "1c", 0.5, 0.5, 0], ["Ga", "1d", 0.5, 0.5, 0.5], ["Ga", "4i", 0, 0.5, 0.2592]], "relaxed_in": "r²SCAN", "starting_structure": "a calculated one from the Alexandria database"}, "values": {"filled_shells": {"Y 4d": {"electrons_per_atom": 2.5, "centre_eV": -2.96, "lower_mark_eV": -7.1, "upper_mark_eV": -0.7}, "Hf 5d": {"electrons_per_atom": 3.3, "centre_eV": -2.97, "lower_mark_eV": -7.0, "upper_mark_eV": -0.7}, "Ga 4s": {"electrons_per_atom": 1.1, "centre_eV": -6.47, "lower_mark_eV": -10.0, "upper_mark_eV": -2.0}, "Ga 4p": {"electrons_per_atom": 2.0, "centre_eV": -3.87, "lower_mark_eV": -8.7, "upper_mark_eV": -1.0}}, "states_at_the_fermi_level_per_eV_per_atom": 0.26, "mean_states_per_eV_per_atom_in_ranges_from_the_fermi_level": {"−1.5 to 0 eV": 0.32, "−0.3 to 0 eV": 0.27, "0 to 0.3 eV": 0.35, "0 to 1.5 eV": 0.4}, "shares_at_the_fermi_level_percent": {"Ga 4p": 46, "Hf 5d": 18, "Ga 4s": 18, "Y 4d": 14, "the rest": 4}, "states_at_the_fermi_level_per_eV_per_atom_of_its_element": {"Y 4d": 0.29, "Hf 5d": 0.38, "Ga 4s": 0.062, "Ga 4p": 0.16}}, "ground_state": {"method": "r²SCAN", "program": "our DFT code", "energy_above_hull_meV_per_atom": 41, "magnetic_order": "none"}, "notes_on_the_results": {"notes": ["Within 1.5 eV of the Fermi level the density of states, per eV and atom and averaged over about 0.1 eV, is highest (0.48) at the upper end of that range. Within 1.5 eV of the Fermi level it is lowest (0.23) at −0.05 eV."]}, "run_times": {"this_property": ["Our DFT code, r²SCAN single point with density of states (8 atoms, 405 k-points, 2,048-point k-mesh for the density of states): 14 s on 16 vCPUs (AMD EPYC)."]}}